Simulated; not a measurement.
{"formula": "EuGeS3", "space_group": "P-1", "property": "relaxed structure and formation energy", "method": {"name": "r²SCAN+rVV10", "program": "dft", "known_error": "On compounds with a large volume per atom in our tests, it missed measured formation enthalpies by 0.06 eV per atom and volumes by 1.7% on average. Its competing phases and elements may have used one too. Put on one zero, their energies agreed within 0.13 meV per atom in nine of ten, but about one magnetic run in fifty ended in another state."}, "notes": ["The hull is built from a list of measured and predicted phases of these elements, in the same method. Most of those were relaxed by a learned potential and then loosely by DFT, which in a few left the potential's cell as it was.", "A label such as Eu1 counts that element's sites, in the structure's order.", "r²SCAN can make the volume of a compound of divalent Eu 5% too small.", "r²SCAN+rVV10 can choose the wrong magnetic order, or give one to a crystal that really has none."], "caution": "Some of these results are doubtful; see the notes after them.", "structure": {"cell": {"a": 8.329, "b": 8.383, "c": 11.667, "alpha": 69.24, "beta": 80.62, "gamma": 75.88}, "sites": [["Eu", "2i", 0.0727, 0.454, 0.3115], ["Eu", "2i", 0.2537, 0.2396, 0.0007], ["Eu", "2i", 0.3944, 0.7654, 0.3648], ["Ge", "2i", 0.0574, 0.0186, 0.6839], ["Ge", "2i", 0.2707, 0.7801, 0.9699], ["Ge", "2i", 0.411, 0.6602, 0.6954], ["S", "2i", 0.0467, 0.7162, 0.4275], ["S", "2i", 0.108, 0.5941, 0.039], ["S", "2i", 0.141, 0.0438, 0.8523], ["S", "2i", 0.1441, 0.1259, 0.2683], ["S", "2i", 0.2749, 0.451, 0.7356], ["S", "2i", 0.2925, 0.9268, 0.5782], ["S", "2i", 0.3752, 0.3905, 0.4315], ["S", "2i", 0.3814, 0.8452, 0.1003], ["S", "2i", 0.4996, 0.6835, 0.86]], "relaxed_in": "r²SCAN+rVV10", "before_relaxation": {"source": "a calculated one from the Materials Project", "space_group": "P-1", "cell": {"a": 8.416, "b": 8.486, "c": 11.77, "alpha": 69.18, "beta": 80.7, "gamma": 75.43}, "sites": [["Eu", "2i", 0.0721, 0.4457, 0.3154], ["Eu", "2i", 0.2531, 0.2399, 0.0001], ["Eu", "2i", 0.3912, 0.7597, 0.364], ["Ge", "2i", 0.0548, 0.0178, 0.6872], ["Ge", "2i", 0.2699, 0.7764, 0.971], ["Ge", "2i", 0.4069, 0.6588, 0.6969], ["S", "2i", 0.0446, 0.7166, 0.4225], ["S", "2i", 0.109, 0.593, 0.0422], ["S", "2i", 0.1402, 0.0379, 0.8541], ["S", "2i", 0.1462, 0.1216, 0.2674], ["S", "2i", 0.2745, 0.4514, 0.7355], ["S", "2i", 0.2836, 0.9214, 0.5808], ["S", "2i", 0.3801, 0.3884, 0.429], ["S", "2i", 0.382, 0.8446, 0.097], ["S", "2i", 0.4946, 0.6806, 0.8603]]}}, "values": {"formation_energy_eV_per_atom": -1.255, "energy_above_hull_meV_per_atom": 6, "cohesive_energy_eV_per_atom": 4.39, "band_gap_eV": 0.32, "gap_is_direct": false, "least_direct_gap_eV": 0.35, "density_g_per_cm3": 4.34, "volume_Å3_per_atom": 24.54, "magnetic_order": "ferromagnetic", "kind_of_order_is_decided_in_this_method": false, "net_moment_μB_per_formula_unit": 7.0, "dimensions_of_bonding": 3, "is_polar": false, "nearest_neighbours_Å": {"Ge–S": 2.17, "Eu–S": 2.87}, "neighbours": {"Eu1": "6 S at 2.87 to 2.99 Å [1 more S at 3.92 Å]", "Eu2": "8 S at 2.97 to 3.14 Å", "Eu3": "7 S at 2.93 to 3.20 Å", "Ge1, Ge2 and Ge3": "4 S at 2.17 to 2.28 Å [GeS₄ tetrahedron, angles 99 to 119°]", "S1, S2, S4, S5, S7 and S8": "1 Ge at 2.17 to 2.19 Å and 3 Eu at 2.87 to 3.20 Å", "S3, S6 and S9": "2 Ge at 2.24 to 2.28 Å (107 to 110° apart) and 1 Eu at 3.12 to 3.14 Å"}, "shortest_distances_of_other_pairs_Å": {"Ge–Ge": 3.62, "Eu–Ge": 3.66}, "lowest_mixture_of_other_formulas": [{"formula": "Eu3Ge2S7", "space_group": "Pbam", "share_of_atoms": 0.8, "formation_energy_eV_per_atom": -1.476, "structure_is_by_analogy": true}, {"formula": "GeS2", "space_group": "I-42d", "share_of_atoms": 0.2, "formation_energy_eV_per_atom": -0.399, "structure_is_from": "the Materials Project"}], "energy_above_that_mixture_meV_per_atom": 6}, "measured": ["Measured: density 4.22 g/cm³ (triclinic, directly measured).", "Measured: density 4.25 g/cm³ (triclinic, calculated from X-ray cell)."], "notes_on_the_results": {"notes": ["DFT reaches this structure both by itself and after a learned potential has taken the relaxation's first steps. No distortion of lower symmetry was looked for, except any that an order of spins or orbitals brings, so the crystal may be unstable against one.", "Through its 6 S, Eu1 shares edges with 4 Eu, and corners with 4 Eu (Eu–S–Eu 120 to 157°) and 6 Ge. Through its 8 S, Eu2 shares edges with 6 Eu and 2 Ge, and corners with 6 Ge. Through its 7 S, Eu3 shares edges with 4 Eu and 3 Ge, and corners with 4 Eu and 2 Ge. Through its 4 S, Ge1 shares an edge with 1 Eu, and corners with 6 Eu and 2 Ge (Ge–S–Ge 108 to 110°). Through their 4 S, Ge2 and Ge3 each share edges with 2 Eu, and corners with 4 Eu and 2 Ge (Ge–S–Ge 107 to 110°).", "The formation energy is relative to distorted bcc Eu (antiferromagnetic in r²SCAN+rVV10), diamond Ge and orthorhombic S₈.", "Another structure of this formula, one built by analogy with a form of BaGeS₃, in space group P2_1/c, lies 13 meV per atom above the crystal.", "The magnetic order is undecided, since the lowest states are too close to rank with confidence.", "The gap depends on the order: in r²SCAN+rVV10 and on the same k-points, another state, with opposed spins and no net moment, has a gap that is 0.05 eV wider.", "The band gap is indirect, from Γ to the zone-boundary point k = (0.5, 0.5, 0.5). Both edges of the gap belong to the majority spin. The least direct gap within one spin lies at the zone-boundary point k = (0.5, 0.5, 0.5). r²SCAN puts europium's filled 4f states too high, so the real gap may be much wider than r²SCAN's. Here k is in the reciprocal axes of the conventional cell."]}, "run_times": {"relaxation_and_ground_state": ["The learned potential PET-OMat, first guess at the structure, which DFT may not use (30 atoms): 10 s on 4 vCPUs (Intel Xeon).", "r²SCAN+rVV10 single point, 52 runs (spin-polarised): from 24 s (30 atoms, 18 k-points) to 1.7 min (30 atoms, 60 k-points) on 16 vCPUs (AMD EPYC), summing to 39 min.", "r²SCAN+rVV10 relaxation, 2 runs (30 atoms, spin-polarised): 44 s (18 k-points, 5 steps) and 92 s (32 k-points, 7 steps) on 16 vCPUs (AMD EPYC).", "r²SCAN+rVV10 single point with band energies, 3 runs (30 atoms, 60 k-points, spin-polarised): from 83 s (bands at 30 k-points) to 2.9 min (bands at 116 k-points) on 16 vCPUs (AMD EPYC), summing to 5.8 min.", "Together these used 12 vCPU-hours."]}}